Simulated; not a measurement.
{"formula": "ZnSiP2", "space_group": "I-42d", "property": "point defect", "of": {"defect": "Li on Zn's site"}, "method": {"name": "DD-RSH-CAM supercell at one k-point, with the atoms held where r²SCAN left them after a search in PBEsol, and corrected for its size", "program": "VASP 6.6.1, with our DFT code for the band gap and the permittivities, and pydefect 0.10.1 for the correction", "known_error": "Four deep acceptors' levels were 0.4 to 1.2 eV deeper than measured."}, "notes": ["Charges from +1 to −1 were calculated, in a supercell of 48 atoms whose images lie 10.0 Å apart. There, at one mean-value k-point, away from Γ, VASP relaxed six defect structures with PBEsol, and then, with r²SCAN, the best at each charge that the defect held. A relaxation stops, often at its first step in the second functional, once it is predicted to gain under 4 meV more in the first or 8 meV in the second, and that gain is counted. One that runs out of steps may have up to 50 meV left. The size correction (after Kumagai and Oba) uses a static permittivity of 11.2 to 11.3 by axis.", "Only the nearest neighbours are listed, so longer bonds may be left out.", "A shallow level's depth isn't the hybrid's own, since the model takes its mass and permittivity from the study in r²SCAN.", "The remaining notes are on the crystal's structure and ground state.", "The gap in r²SCAN is typically 20 to 30% too narrow, by our tests."], "caution": "Some of these results are doubtful; see the notes after them.", "structure": {"cell": {"a": 5.378, "c": 10.466}, "sites": [["Zn", "4a", 0, 0, 0], ["Si", "4b", 0, 0, 0.5], ["P", "8d", 0.2668, 0.25, 0.125]], "relaxed_in": "r²SCAN", "starting_structure": "a calculated one from the Open Quantum Materials Database"}, "values": {"host_band_gap_eV": 2.03, "stable_charges": [0, -1], "transition_levels": [{"charges": "0/-1", "above_valence_band_eV": 0.04, "below_conduction_band_eV": 1.99, "kind": "shallow acceptor"}]}, "ground_state": {"method": "r²SCAN", "program": "our DFT code", "energy_above_hull_meV_per_atom": 0, "magnetic_order": "none"}, "notes_on_the_results": {"notes": ["VASP then ran DD-RSH-CAM on two of the defect's structures and on the perfect cell, with the atoms held. Those are the states that were stable in r²SCAN or might become so, and the hybrid hasn't tested any other charge. The valence-band top is the perfect cell's highest level, moved by r²SCAN's step from its k-point to the true top, and the gap of 2.0 eV is DD-RSH-CAM's by our DFT code. DD-RSH-CAM's share of exact exchange falls from 100% at short range to 10% at long range, which is the inverse of the crystal's electronic permittivity, and is half way between at 0.4 Å.", "As the Fermi level rises through the gap, the defect's charge goes from 0 to −1. (0/−1) is shallow: no deeper state of its hole was found, and a hydrogen-like model with a calculated band mass of 0.42 free-electron masses binds it by roughly 0.045 eV. No positive state was found to be stable in the gap.", "Counting from the valence-band top, the study from r²SCAN's energies, in HSE06's gap of 2.0 eV, has (0/−1) shallow, about 0.045 eV from the valence-band top by a hydrogen-like model.", "At a charge of −1, it has 4 P at 2.38 Å, where Zn had 4 P at 2.36 Å.", "In DD-RSH-CAM some of the charge is in a band at a charge of 0, so that state is left out.", "These further numbers aren't settled. A state at a charge of 0 isn't counted, since some of the charge is in a band. If it is counted, then by DD-RSH-CAM's own states, at 0 and −1, (0/−1) lies 0.14 eV above the valence-band top. The energy of so spread a hole depends on the cell. At its one k-point, the perfect crystal's highest filled level lies 0.28 eV below the valence-band top, and the hole gains up to 0.20 eV by exchange with itself."]}, "run_times": {"this_property": ["Our DFT code, r²SCAN DFPT permittivity and Born charges with their ground state (8 atoms, 5×5×5 k-mesh, further k-points of its own for the field's response): 18 s on 16 vCPUs (AMD EPYC).", "Our DFT code, RPA@r²SCAN dielectric matrix at one q-point with its ground state (8 atoms, 4 k-points, 631 empty bands, 150 eV screening cutoff): 8 s on 16 vCPUs (AMD EPYC).", "Our DFT code, DD-RSH-CAM single point (8 atoms, 75 k-points): 14 s on 16 vCPUs (AMD EPYC).", "Our DFT code, DD-RSH-CAM's screened stand-in single point with band energies (8 atoms, 75 k-points, bands at 2 k-points): 34 s on 16 vCPUs (AMD EPYC).", "Our DFT code, r²SCAN single point (8 atoms, 75 k-points): 4 s on 4 vCPUs (AMD EPYC).", "Our DFT code, HSE06 single point with band energies (8 atoms, 75 k-points, bands at 2 k-points): 25 s on 16 vCPUs (AMD EPYC).", "Our DFT code, r²SCAN single point with band energies (8 atoms, 147 k-points, bands at 4 k-points): 4 s on 4 vCPUs (AMD EPYC).", "Our DFT code, r²SCAN DFPT Γ-point phonons, permittivity and Born charges with their ground state (8 atoms, 5×5×5 k-mesh, further k-points of its own for the field's response): 18 s on 16 vCPUs (AMD EPYC).", "pydefect, finite-size charge corrections, 6 runs: 2 to 3 s each on 4 vCPUs (AMD EPYC), summing to 13 s.", "Its runs, timed or not, include those on the perfect crystal, and the semilocal search for the defect's structures."]}}